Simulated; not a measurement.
{"formula": "Rb2PtTe2", "space_group": "Immm", "property": "effective masses", "method": {"name": "r²SCAN+rVV10 without spin–orbit coupling or phonons, as the bare bands' conductivity masses, averaged over each edge's carriers at 300 K", "program": "The DFT code and BoltzTraP2 26.3.1", "known_error": "In our tests against HSE06 with spin–orbit coupling, r²SCAN's mean masses were 8% off for the electrons of 12 semiconductors and 13% off for the holes of nine, which were mostly too light."}, "notes": ["A carrier's mass is the harmonic mean over directions.", "The distance to the next band is the least at one k-point, among the states within 0.1 eV of the edge.", "Spin–orbit coupling on its heavy atoms can change the masses markedly.", "Coordinates of k are in the reciprocal axes of the conventional cell.", "The remaining notes are on the crystal's structure and ground state.", "Without spin–orbit coupling, a narrow gap in r²SCAN+rVV10 of a compound of Sb, Te, Hg or Tl can be too wide as well as too narrow."], "caution": "Some of these results are doubtful; see the notes after them.", "structure": {"cell": {"a": 3.998, "b": 8.076, "c": 10.631}, "sites": [["Rb", "4i", 0, 0, 0.2976], ["Pt", "2b", 0, 0.5, 0.5], ["Te", "4g", 0, 0.216, 0]], "relaxed_in": "r²SCAN+rVV10", "starting_structure": "a calculated one from the Materials Project"}, "values": {"electron_mass_mₑ": 0.49, "electron_masses_by_direction_mₑ": {"along a": 0.28, "along b": 0.4, "along c": 7.4}, "electron_density_of_states_mass_mₑ": 1.9, "effective_density_of_conduction_states_at_300_K_per_cm3": 6.6e+19, "conduction_bottom_at": "near k = (0.26, 0.52, 0)", "distance_to_the_next_conduction_band_eV": 1.98, "hole_mass_mₑ": 1.3, "hole_masses_by_direction_mₑ": {"along a": 0.57, "along b": 1.8, "along c": 18}, "hole_density_of_states_mass_mₑ": 4.9, "effective_density_of_valence_states_at_300_K_per_cm3": 2.7e+20, "valence_top_at": "near k = (0.48, 0, 0)", "distance_to_the_next_valence_band_eV": 0.15}, "ground_state": {"method": "r²SCAN+rVV10", "program": "dft", "energy_above_hull_meV_per_atom": 0, "magnetic_order": "none"}, "notes_on_the_results": {"notes": ["HSE06 puts the valence top at Γ, so the holes' masses may differ from these."]}, "run_times": {"this_property": ["r²SCAN+rVV10 single point with band energies, 2 runs (5 atoms, 72 k-points): 7 s (bands at 2 k-points) and 9 s (bands at 60 k-points) on 4 vCPUs (AMD EPYC).", "r²SCAN+rVV10 single point with band energies, 5 runs (5 atoms, 72 k-points): from 6 s (bands at 268 k-points) to 10 s (bands at 320 k-points) on 16 vCPUs (AMD EPYC), summing to 45 s.", "BoltzTraP2, band interpolation and Boltzmann transport (5 atoms, 3 bands, 828 irreducible k-points): 29 s on 4 vCPUs (AMD EPYC).", "Together these used 15 vCPU-minutes."]}}